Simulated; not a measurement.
{"material": "HfO2 with Y on 6.25% of the cation sites and compensating vacancies on 1.56% of the O sites, with the dopants in quasi-random arrangement 3, stress-free", "wanted": "its permittivity, stiffness and piezoelectric constants", "series": ["HfO2 with 2 Y on cation sites and 1 anion vacancy, in a cell of 32 formula units, stress-free: the dopants' arrangement changes", "HfO2 with 2 X on cation sites and 1 anion vacancy, in a cell of 32 formula units, with the dopants in quasi-random arrangement 3, stress-free: the element X changes", "HfO2 with 2n Y on cation sites and n anion vacancies, in a cell of 32 formula units, with the dopants in quasi-random arrangement 3, stress-free: the number n changes"], "method": "Plane-wave PAW DFT in our DFT code, at 0 K, in a neutral periodic cell of 32 formula units, Hf30Y2O63, with a smooth cutoff centred at 570 eV (510 in HSE06). Structures were searched with the learned potential PET-MAD, and relaxed on the forces of r²SCAN+rVV10. The cations are in one fixed quasi-random arrangement. Vacancies and guest anions are on the lowest sites that a search of each stress-free phase found. The search for the tetragonal phase leans against forms in which Hf and Zr lose their eighth bond, so such a form can lie lower. The cell's edges are relaxed and its angles held, but for the monoclinic one. Values in r²SCAN, PBEsol, LDA and HSE06 are each relaxed again in that functional, on its own lattice. Gaps are between the last filled and the first empty level on four k-points that include Γ, after a search for lower electronic states. Optical permittivities and Born charges are by perturbation theory, on k-points that our DFT code refines. The ions' harmonic response, the stiffness and the Berry phases are by finite differences on the k-point (¼, ¼, ¼), and in HSE06 on those four points.", "definitions": "Permittivities are relative and at fixed strain, stiffnesses are at fixed field, and piezoelectric constants are the proper ones. All are those of one domain, with no part from moving walls, hopping defects or a change of phase. Axes 1, 2 and 3 are x, y and z, which lie along or near each cell's a, b and c. In the polar phase a is the long axis, and c points along the polarisation as counted from the fluorite structure. The tetragonal phase has a cell like the fluorite's, and its fourfold axis is that of its largest shift, which is usually a. d33f is along c, with the plane across it clamped. A mean is a third of the trace. The effective polar frequency is that at which one vibration with all the Born charges' strength would give the ions' part of the permittivity. The shifts are means along axis 3, for a field or a strain along it, and linearity is tested only there. Coordinations are Hoppe's effective ones.", "known_errors": ["Mean errors of r²SCAN+rVV10 against measurements at room temperature, with marks that were set beforehand: monoclinic and polar fluorites' static permittivity, 17% on 4 values (mark 25%); bulk yttria-stabilised zirconia's static permittivity, 21% on 4 values (mark 20%) and 44% on 1 change with doping, which misses; doped tetragonal and cubic films' static permittivity, 41% on 6 values (mark 25%), which misses; yttria-stabilised zirconia's optical permittivity, 9% on 1 value (mark 10%).", "For HfO2 and its alloys alone, the sizes were off by these amounts: static permittivity −31 to +145% (8 values).", "For ZrO2 and its alloys alone, the sizes were off by these amounts: static permittivity −11 to +27% (6 values); optical permittivity +9% (1 value).", "Laboratories differ by up to about half on these permittivities. Stiffnesses, piezoelectric constants, strained films and uncompensated vacancies weren't checked against measurements.", "Against denser k-meshes, in one or two doped cells, the semilocal permittivities, stiffnesses and e33 moved by 0.2% at most, and the shears' e by under 2%, but the one k-point splits tetragonal HfO2's two equal principal values by up to 6%.", "In 16 polar cells VASP, along our DFT code's patterns of shifts, differed on average by 2.9% in the ions' part of ε33, 3.7% in e33 and 0.6% in C33.", "In 3 doped hafnias, the standard deviation between two or three quasi-random arrangements was 0 to 2% in the monoclinic phase's mean static permittivity, 1 to 5% in the polar one's, 18 to 39% in the tetragonal one's and 7 to 43% in e33.", "In 5 doped zirconias, the standard deviation between two or three quasi-random arrangements was 0 to 1% in the monoclinic phase's mean static permittivity, 1 to 10% in the polar one's, 2 to 7% in the tetragonal one's and 3 to 32% in e33."], "doubts": ["Some of these results are doubtful; see the notes after them."], "phases": {"polar orthorhombic (Pca2₁)": {"mean_static_permittivity": {"r²SCAN+rVV10": 20.9, "r²SCAN": 21.5, "PBEsol": 22.2, "LDA": 21.1, "HSE06": 20.8}, "static_permittivity_11_22_33": {"r²SCAN+rVV10": [18.5, 22.2, 22.0], "r²SCAN": [19.0, 23.0, 22.6], "PBEsol": [19.7, 24.0, 22.9], "LDA": [18.8, 22.8, 21.7], "HSE06": [18.2, 22.0, 22.1]}, "mean_optical_permittivity": {"r²SCAN+rVV10": 4.66, "r²SCAN": 4.63, "PBEsol": 5.05, "LDA": 5.07, "HSE06": 4.35}, "e33_C_per_m2": {"r²SCAN+rVV10": -1.19, "r²SCAN": -1.06, "PBEsol": -1.13, "LDA": -1.26, "HSE06": -1.06}, "e31_C_per_m2": {"r²SCAN+rVV10": -1.18, "r²SCAN": -1.43, "PBEsol": -1.16, "LDA": -0.89, "HSE06": -1.43}, "e32_C_per_m2": {"r²SCAN+rVV10": -1.26, "r²SCAN": -1.25, "PBEsol": -1.21, "LDA": -1.19, "HSE06": -1.21}, "e15_C_per_m2": {"r²SCAN+rVV10": -0.11, "r²SCAN": -0.17, "PBEsol": -0.11, "LDA": -0.04, "HSE06": -0.18}, "e24_C_per_m2": {"r²SCAN+rVV10": 0.66, "r²SCAN": 0.64, "PBEsol": 0.69, "LDA": 0.74, "HSE06": 0.57}, "d33_pm_per_V": {"r²SCAN+rVV10": -1.8, "r²SCAN": -1.3, "PBEsol": -1.7, "LDA": -2.3, "HSE06": -1.3}, "d31_pm_per_V": {"r²SCAN+rVV10": -1.7, "r²SCAN": -2.8, "PBEsol": -1.8, "LDA": -0.6, "HSE06": -2.9}, "d32_pm_per_V": {"r²SCAN+rVV10": -1.9, "r²SCAN": -1.7, "PBEsol": -1.9, "LDA": -1.9, "HSE06": -1.5}, "d15_pm_per_V": {"r²SCAN+rVV10": -1.3, "r²SCAN": -2.0, "PBEsol": -1.4, "LDA": -0.4, "HSE06": -2.2}, "d24_pm_per_V": {"r²SCAN+rVV10": 7.4, "r²SCAN": 7.4, "PBEsol": 8.4, "LDA": 8.5, "HSE06": 6.3}, "d33f_pm_per_V": {"r²SCAN+rVV10": -2.95, "r²SCAN": -2.63, "PBEsol": -2.94, "LDA": -3.15, "HSE06": -2.59}, "C11_C22_C33_GPa": {"r²SCAN+rVV10": [392, 400, 403], "r²SCAN": [373, 398, 403], "PBEsol": [375, 382, 385], "LDA": [408, 402, 401], "HSE06": [367, 404, 408]}, "C23_C13_C12_GPa": {"r²SCAN+rVV10": [136, 123, 156], "r²SCAN": [134, 115, 146], "PBEsol": [132, 121, 151], "LDA": [142, 138, 169], "HSE06": [134, 111, 143]}, "C44_C55_C66_GPa": {"r²SCAN+rVV10": [89, 87, 125], "r²SCAN": [87, 82, 121], "PBEsol": [82, 82, 118], "LDA": [86, 89, 127], "HSE06": [89, 81, 121]}, "Hill_bulk_and_shear_moduli_GPa": {"r²SCAN+rVV10": [225, 110], "r²SCAN": [218, 108], "PBEsol": [217, 104], "LDA": [234, 109], "HSE06": [217, 108]}, "gap_eV": {"r²SCAN+rVV10": 4.1, "r²SCAN": 4.18, "PBEsol": 3.65, "LDA": 3.61, "HSE06": 5.28}, "lattice_constants_A": {"r²SCAN+rVV10": [5.24, 5.042, 5.078], "r²SCAN": [5.255, 5.054, 5.094], "PBEsol": [5.236, 5.041, 5.076], "LDA": [5.189, 5.0, 5.032], "HSE06": [5.252, 5.058, 5.094]}, "what_explains_them_in_r²SCAN+rVV10": {"volume_per_cation_site_A3": 33.54, "density_g_per_cm3": 10.119, "by_element": {"Y": {"coordination": 6.8, "bond_A": 2.279, "bader_charge_e": 2.25, "mean_born_charge_e": 3.98, "shift_against_O_pm_per_MV_per_cm": 0.82, "shift_against_O_pm_per_percent_of_strain": -1.14}, "Hf": {"coordination": 6.7, "bond_A": 2.128, "bader_charge_e": 2.73, "mean_born_charge_e": 5.16, "shift_against_O_pm_per_MV_per_cm": 0.72, "shift_against_O_pm_per_percent_of_strain": -0.91}, "O": {"coordination": 3.4, "bond_A": 2.133, "bader_charge_e": -1.37, "mean_born_charge_e": -2.58}}, "largest_shear_stress_that_the_held_shape_leaves_GPa": 0.9, "anions'_mean_polar_shift_A": 0.267, "vacancies'_and_guest_anions'_sites": [{"what": "anion vacancy", "bonded_sites": ["Hf", "Hf", "Hf"], "nearest_dopant_A": 3.4}], "effective_polar_frequency_per_cm": 306, "ions'_part_of_the_permittivity_33": {"linear": 17.3, "between fields of ±1 MV/cm": 17.4}, "with_the_ions_clamped": {"e33_C_per_m2": 0.57, "C33_GPa": 446}, "ions'_part_of_e33_C_per_m2": {"linear": -1.76, "between strains of ±0.5%": -1.76}}}, "tetragonal (P4₂/nmc)": {"mean_static_permittivity": {"r²SCAN+rVV10": 58.1, "r²SCAN": 28.2, "PBEsol": 59.7, "LDA": 42.0, "HSE06": 36.7}, "static_permittivity's_principal_values": {"r²SCAN+rVV10": [20.0, 73.1, 81.1], "r²SCAN": [21.8, 29.5, 33.4], "PBEsol": [21.4, 77.8, 79.9], "LDA": [21.6, 48.6, 55.7], "HSE06": [20.5, 38.4, 51.3]}, "mean_optical_permittivity": {"r²SCAN+rVV10": 4.72, "r²SCAN": 4.65, "PBEsol": 5.12, "LDA": 5.16, "HSE06": 4.38}, "Hill_bulk_and_shear_moduli_GPa": {"r²SCAN+rVV10": [203, 64]}, "gap_eV": {"r²SCAN+rVV10": 4.97, "r²SCAN": 4.83, "PBEsol": 4.4, "LDA": 4.3, "HSE06": 6.06}, "lattice_constants_A": {"r²SCAN+rVV10": [5.152, 5.073, 5.065], "r²SCAN": [5.17, 5.106, 5.107], "PBEsol": [5.145, 5.07, 5.062], "LDA": [5.082, 5.03, 5.019], "HSE06": [5.179, 5.08, 5.101]}, "share_of_Hf_and_Zr_with_eight_bonds_of_those_that_vacancies_allow": {"r²SCAN+rVV10": 0.99, "r²SCAN": 0.27, "PBEsol": 0.99, "LDA": 0.99, "HSE06": 0.53}, "what_explains_them_in_r²SCAN+rVV10": {"volume_per_cation_site_A3": 33.09, "density_g_per_cm3": 10.256, "by_element": {"Y": {"coordination": 7.7, "bond_A": 2.312, "bader_charge_e": 2.26, "mean_born_charge_e": 3.97, "shift_against_O_pm_per_MV_per_cm": 5.12}, "Hf": {"coordination": 6.7, "bond_A": 2.142, "bader_charge_e": 2.74, "mean_born_charge_e": 5.25, "shift_against_O_pm_per_MV_per_cm": 3.17}, "O": {"coordination": 3.4, "bond_A": 2.151, "bader_charge_e": -1.38, "mean_born_charge_e": -2.63}}, "largest_shear_stress_that_the_held_shape_leaves_GPa": 0.6, "anions'_mean_tetragonal_shift_along_a_b_c_A": [0.22, 0.06, 0.01], "vacancies'_and_guest_anions'_sites": [{"what": "anion vacancy", "bonded_sites": ["Hf", "Hf", "Hf", "Hf"], "nearest_dopant_A": 4.0}], "effective_polar_frequency_per_cm": 170, "ions'_part_of_the_permittivity_33": {"linear": 70.5, "between fields of ±1 MV/cm": 78.2}}}, "monoclinic (P2₁/c)": {"mean_static_permittivity": {"r²SCAN+rVV10": 17.0, "r²SCAN": 17.4, "PBEsol": 18.0, "LDA": 17.2, "HSE06": 16.8}, "static_permittivity's_principal_values": {"r²SCAN+rVV10": [14.3, 17.7, 19.1], "r²SCAN": [14.6, 18.0, 19.6], "PBEsol": [15.0, 18.6, 20.3], "LDA": [14.3, 17.8, 19.4], "HSE06": [14.4, 17.3, 18.7]}, "mean_optical_permittivity": {"r²SCAN+rVV10": 4.51, "r²SCAN": 4.47, "PBEsol": 4.87, "LDA": 4.9, "HSE06": 4.2}, "Hill_bulk_and_shear_moduli_GPa": {"r²SCAN+rVV10": [189, 97]}, "gap_eV": {"r²SCAN+rVV10": 4.08, "r²SCAN": 4.14, "PBEsol": 3.63, "LDA": 3.58, "HSE06": 5.24}, "lattice_constants_A": {"r²SCAN+rVV10": [5.283, 5.123, 5.195], "r²SCAN": [5.313, 5.146, 5.195], "PBEsol": [5.29, 5.128, 5.188], "LDA": [5.234, 5.079, 5.153], "HSE06": [5.32, 5.158, 5.188]}, "what_explains_them_in_r²SCAN+rVV10": {"angles_deg": [90.0, 90.0, 99.3], "volume_per_cation_site_A3": 34.69, "density_g_per_cm3": 9.783, "by_element": {"Y": {"coordination": 6.7, "bond_A": 2.26, "bader_charge_e": 2.24, "mean_born_charge_e": 3.94, "shift_against_O_pm_per_MV_per_cm": 0.48}, "Hf": {"coordination": 6.6, "bond_A": 2.123, "bader_charge_e": 2.72, "mean_born_charge_e": 5.09, "shift_against_O_pm_per_MV_per_cm": 0.5}, "O": {"coordination": 3.4, "bond_A": 2.129, "bader_charge_e": -1.37, "mean_born_charge_e": -2.55}}, "largest_shear_stress_that_the_held_shape_leaves_GPa": 1.0, "vacancies'_and_guest_anions'_sites": [{"what": "anion vacancy", "bonded_sites": ["Hf", "Hf", "Hf"], "nearest_dopant_A": 3.9}], "effective_polar_frequency_per_cm": 343, "ions'_part_of_the_permittivity_33": {"linear": 13.1, "between fields of ±1 MV/cm": 13.1}}}}, "changes": {"from": "HfO2 with Y on 6.25% of the cation sites and compensating vacancies on 1.56% of the O sites, stress-free", "the polar phase's mean static permittivity": {"r²SCAN+rVV10": -0.1, "r²SCAN": -0.2, "PBEsol": -0.1, "LDA": -0.1, "HSE06": -0.1, "methods_agree_on_the_sign": "too close to tell"}, "the polar phase's e33, in C/m²": {"r²SCAN+rVV10": 0.15, "r²SCAN": 0.15, "PBEsol": 0.13, "LDA": 0.14, "HSE06": 0.14, "methods_agree_on_the_sign": "yes"}, "the polar phase's d33 with its plane clamped, in pm/V": {"r²SCAN+rVV10": 0.49, "r²SCAN": 0.46, "PBEsol": 0.42, "LDA": 0.45, "HSE06": 0.41, "methods_agree_on_the_sign": "yes"}, "the tetragonal phase's mean static permittivity": {"r²SCAN+rVV10": -0.5, "r²SCAN": -2.8, "PBEsol": 0.3, "LDA": 0.0, "HSE06": 0.0, "methods_agree_on_the_sign": "too close to tell", "note": "In at least one method the other case's tetragonal cell is far from its pure phase."}, "the monoclinic phase's mean static permittivity": {"r²SCAN+rVV10": -0.1, "r²SCAN": -0.1, "PBEsol": -0.1, "LDA": -0.1, "HSE06": -0.1, "methods_agree_on_the_sign": "too close to tell"}}, "r²SCAN+rVV10_structure_of_the_polar_phase": {"cell_A": [[10.479, 0.0, 0.0], [0.0, 10.084, 0.0], [0.0, 0.0, 10.157]], "fractional_positions": {"Y": "0.9859 0.9943 0.9982; 0.7400 0.7574 0.4909", "Hf": "0.9922 0.9861 0.5169; 0.0174 0.7559 0.7540; 0.0142 0.7650 0.2487; 0.9837 0.4966 0.9954; 0.9823 0.4905 0.5050; 0.0154 0.2576 0.7524; 0.0268 0.2821 0.2416; 0.7636 0.9887 0.7470; 0.7462 0.9878 0.2389; 0.7324 0.7557 0.9971; 0.7655 0.4886 0.7497; 0.7666 0.4926 0.2478; 0.7334 0.2598 0.0017; 0.7346 0.2569 0.5018; 0.4815 0.9906 0.9979; 0.4828 0.9892 0.5016; 0.5178 0.7562 0.7476; 0.5114 0.7560 0.2459; 0.4827 0.4911 0.9979; 0.4846 0.4891 0.5041; 0.5166 0.2566 0.7507; 0.5169 0.2597 0.2520; 0.2672 0.9882 0.7529; 0.2649 0.9920 0.2530; 0.2338 0.7585 0.0017; 0.2341 0.7553 0.5000; 0.2659 0.4894 0.7506; 0.2710 0.4963 0.2542; 0.2352 0.2586 0.0004; 0.2334 0.2577 0.5023", "O": "0.8625 0.8503 0.8701; 0.8903 0.8559 0.6273; 0.8775 0.9057 0.3651; 0.8695 0.8470 0.1281; 0.9334 0.5868 0.8184; 0.8184 0.5767 0.5741; 0.9261 0.6016 0.3302; 0.8134 0.5864 0.0644; 0.8660 0.3533 0.8762; 0.8836 0.3483 0.6259; 0.8743 0.3484 0.3726; 0.8862 0.3648 0.1238; 0.9277 0.0908 0.8071; 0.8195 0.0884 0.5623; 0.8220 0.1059 0.0954; 0.6159 0.8930 0.8729; 0.6277 0.8994 0.6243; 0.6066 0.8963 0.3662; 0.6258 0.8924 0.1172; 0.6825 0.6562 0.8175; 0.5633 0.6548 0.5726; 0.6810 0.6624 0.2980; 0.5614 0.6604 0.0629; 0.6150 0.3914 0.8766; 0.6323 0.3906 0.6275; 0.6198 0.3966 0.3761; 0.6338 0.3933 0.1259; 0.6815 0.1556 0.8266; 0.5674 0.1589 0.5713; 0.6868 0.1595 0.3240; 0.5687 0.1553 0.0764; 0.3681 0.8528 0.8756; 0.3815 0.8525 0.6248; 0.3631 0.8557 0.3747; 0.3810 0.8575 0.1248; 0.4319 0.5877 0.8188; 0.3141 0.5855 0.5690; 0.4341 0.5899 0.3246; 0.3170 0.5908 0.0734; 0.3665 0.3540 0.8744; 0.3827 0.3520 0.6260; 0.3669 0.3527 0.3754; 0.3843 0.3554 0.1261; 0.4314 0.0896 0.8214; 0.3156 0.0890 0.5719; 0.4273 0.0950 0.3229; 0.3162 0.0905 0.0727; 0.1238 0.8867 0.8723; 0.1360 0.8910 0.6279; 0.1156 0.8944 0.3807; 0.1364 0.8910 0.1320; 0.1819 0.6527 0.8253; 0.0670 0.6584 0.5729; 0.1816 0.6622 0.3188; 0.0623 0.6643 0.0702; 0.1171 0.3921 0.8773; 0.1328 0.3921 0.6262; 0.1229 0.4019 0.3760; 0.1353 0.4056 0.1272; 0.1804 0.1542 0.8269; 0.0681 0.1597 0.5741; 0.1600 0.1522 0.3284; 0.0728 0.1734 0.0800"}}, "notes_on_the_results": {"doubts": ["In r²SCAN and HSE06 the tetragonal cell has distorted with the cell's own period, and only 27 to 53% of the Hf and Zr that could have eight bonds keep them. That can halve its permittivity. The other methods are in a less distorted form.", "The methods disagree widely on the tetragonal phase's mean static permittivity: from 28.2 to 59.7."]}, "run_times": ["one phase's search with PET-MAD, and its r²SCAN+rVV10 relaxations in our DFT code, 3 runs (95 atoms): 595 to 1,115 s each on 4 vCPUs (AMD EPYC).", "one phase's search with PET-MAD, and its r²SCAN+rVV10 relaxations in our DFT code, 3 runs (95 atoms): 1,311 to 1,985 s each on 8 vCPUs (Intel Xeon).", "r²SCAN+rVV10 relaxations and responses to fields and strains, for 3 phases, in our DFT code (95 atoms): 5,898 s on 8 vCPUs (AMD EPYC).", "the phases relaxed again in r²SCAN, in our DFT code, with steps from PET-MAD (95 atoms): 316 s on 4 vCPUs (AMD EPYC).", "r²SCAN relaxations and responses to fields and strains, for 3 phases, in our DFT code (95 atoms): 2,608 s on 8 vCPUs (AMD EPYC).", "the phases relaxed again in PBEsol, in our DFT code, with steps from PET-MAD (95 atoms): 142 s on 4 vCPUs (AMD EPYC).", "PBEsol relaxations and responses to fields and strains, for 3 phases, in our DFT code (95 atoms): 2,066 s on 8 vCPUs (AMD EPYC).", "the phases relaxed again in LDA, in our DFT code, with steps from PET-MAD (95 atoms): 188 s on 4 vCPUs (AMD EPYC).", "LDA relaxations and responses to fields and strains, for 3 phases, in our DFT code (95 atoms): 2,288 s on 8 vCPUs (AMD EPYC).", "HSE06 relaxations and responses to fields and strains, for 3 phases, in our DFT code (95 atoms): 524 s on one H100."]}